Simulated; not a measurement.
{"formula": "Cs4NaAu3", "space_group": "Pmm2", "property": "band gap", "method": {"name": "HSE06, without phonons or spin–orbit coupling, but for the values that name the coupling", "program": "dft", "known_error": "In our tests HSE06 closed several narrow gaps, of up to 0.3 eV, and an optical one of 0.75 eV. A zero can also be false where the real crystal has a lower symmetry."}, "values": {"band_gap_eV": 0.0, "band_gap_with_spin_orbit_eV": 0.0}, "structure": {"cell": {"a": 5.14, "b": 5.19, "c": 13.53}, "sites": [["Cs", "1a", 0, 0, 0], ["Cs", "1b", 0, 0.5, 0.4461], ["Cs", "1c", 0.5, 0, 0.2499], ["Cs", "1d", 0.5, 0.5, 0.7777], ["Na", "1a", 0, 0, 0.6497], ["Au", "1b", 0, 0.5, 0.1789], ["Au", "1c", 0.5, 0, 0.539], ["Au", "1d", 0.5, 0.5, 0.0653]], "relaxed_in": "r²SCAN", "starting_structure": "a calculated one from the Alexandria database"}, "ground_state": {"method": "r²SCAN", "program": "dft", "energy_above_hull_meV_per_atom": 43, "band_gap_eV": 0.0, "band_gap_with_spin_orbit_eV": 0.0, "magnetic_order": "none"}, "notes_on_the_results": {"notes": ["The valence and conduction bands overlap, by at least 0.39 eV.", "When HSE06 is made self-consistent with spin–orbit coupling, any gap is still under 0.05 eV."]}, "run_times": {"this_property": ["HSE06 single point with band energies (8 atoms, 50 k-points, bands at 9 k-points): 37 s on 16 vCPUs (Intel Xeon).", "HSE06+SOC single point with band energies (8 atoms, 50 k-points, bands at 2 k-points): 2.5 min on 32 vCPUs (Intel Xeon).", "Together these used 90 vCPU-minutes."]}}